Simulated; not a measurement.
{"property": "how strain changes a point defect's energies", "host": "B2 NiAl", "formula": "NiAl", "defect": "Ta on a site of Ni", "symbol": "Ta_Ni", "method": "Plane-wave PAW DFT, in a supercell of 128 sites with 6×6×6 k-points, Methfessel–Paxton smearing of 0.2 eV and the defect's own symmetry, at 0 K and without vibrations, dispersion or spin–orbit coupling. It started on that site and was rattled and relaxed, and no other site was searched. PBEsol relaxed the atoms to 0.005 eV/Å without strain, and to 0.01 at each strain of the series. r²SCAN and RPBE each moved the atoms again, without strain. Each method has its own lattice and elastic constants, and its cutoff's middle is 390 eV in PBEsol, 570 eV in r²SCAN and 390 eV in RPBE. Each relaxed cell was searched for lower electronic states of that symmetry. A strained one starts from the unstrained structure and magnetic order, so another form may come lower under strain. Dipoles come from the stress less the perfect supercell's, averaged over the defect's own symmetry.", "known_error": "On about 4×4×4 k-points the main method (PBEsol, or RPBE in Fe, Co and Ni) missed 63 measured volumes of solutes and vacancies in elemental metals by just over 25% of their mean size on average, with every clear sign right, which narrowly fails a mark that was set beforehand. It was worst in iron and for both vacancies that were checked, whose contractions came out about twice the measured ones. No compound was checked. The series' departures from straight lines depend on the k-mesh, and are unsure.", "definitions": "Strain and stress are positive in tension. The conventional cell's a lies along x and its b in the plane of x and y, and tensors are listed as xx, yy, zz, yz, xz and xy. The elastic dipole is minus the formation energy's slope in the strain, with the atoms' chemical potentials fixed. The relaxation volume is that energy's slope in the pressure, where 1 Å³ is 6.24 meV/GPa. It's the crystal's change of volume at a fixed number of sites. An atom's listed neighbours are only its nearest, and may leave out bonds that are over about a tenth longer. Under biaxial strain the crystal is a film on the named plane with a free face, and under uniaxial stress a bar along the named direction with free sides, both by linear elasticity.", "notes": [], "host_crystal": {"space_group": "Pm-3m", "a_b_c_Å": {"PBEsol": [2.862, 2.862, 2.862], "r²SCAN": [2.864, 2.864, 2.864], "RPBE": [2.916, 2.916, 2.916]}, "volume_per_atom_Å3": {"PBEsol": 11.72, "r²SCAN": 11.74, "RPBE": 12.4}, "bulk_modulus_GPa": {"PBEsol": 173, "r²SCAN": 176, "RPBE": 149}, "elastic_constants_in_PBEsol_GPa": {"C11": 225, "C12": 147, "C44": 128}}, "structure_in_PBEsol": {"point_group_within_0.04_Å": "m-3m", "in_words": "One Ta has 8 Al at 2.61 Å and 6 Ni at 2.85 Å, and lies on a site of Ni, which in the perfect crystal has 8 neighbours at a mean 2.48 Å.", "nearest_atoms_Å": ["Ta 0.00 0.00 0.00", "Al 1.51 1.51 1.51", "Al -1.51 1.51 1.51", "Al 1.51 1.51 -1.51", "Al -1.51 1.51 -1.51", "Al -1.51 -1.51 1.51", "Al 1.51 -1.51 1.51", "Al -1.51 -1.51 -1.51", "Al 1.51 -1.51 -1.51", "Ni 0.00 0.00 2.85", "Ni 2.85 0.00 0.00", "Ni -2.85 0.00 0.00", "Ni 0.00 0.00 -2.85", "Ni 0.00 2.85 0.00", "Ni 0.00 -2.85 0.00"]}, "Bader_charges_and_volumes_in_PBEsol": "Ta -1.16 e and 21.0 Å³; the perfect host's Al +1.74 e and 6.2 Å³; the perfect host's Ni -1.74 e and 17.2 Å³", "elastic_dipole_eV": {"PBEsol": [12.9, 12.9, 12.9, 0.0, 0.0, 0.0], "r²SCAN": [13.5, 13.5, 13.5, 0.0, 0.0, 0.0], "RPBE": [11.7, 11.7, 11.7, 0.0, 0.0, 0.0]}, "relaxation_volume_Å3": {"PBEsol": 11.9, "r²SCAN": 12.3, "RPBE": 12.6}, "slopes_of_the_formation_energy": {"meV_per_%_of_biaxial_strain": {"(0 0 1)": {"PBEsol": -89, "r²SCAN": -98, "RPBE": -81}}, "meV_per_%_of_strain_under_uniaxial_stress": {"[1 0 0]": {"PBEsol": -27, "r²SCAN": -30, "RPBE": -24}}}, "agreement_of_the_methods": "Each of the defect's volumes and slopes has 3 methods. Of the 3 that aren't close to zero, they agree on every sign, and their range is a median 17% of the largest size.", "series_in_PBEsol": {"hydrostatic_pressure": {"volume_change_%": [-1.5, 0.0, 1.5], "pressure_GPa": [2.68, 0.0, -2.5], "defect": {"change_in_formation_energy_meV": [197, 0, -189], "mean_distance_from_Ta_to_its_8_nearest_Al_Å": [2.601, 2.614, 2.628]}}, "biaxial_strain_on_(0 0 1)": {"strain_%": [-2.0, -1.0, 0.0, 1.0, 2.0], "stress_GPa": [-3.42, -1.75, 0.0, 1.86, 3.87], "volume_change_per_unit_strain": 0.69, "defect": {"change_in_formation_energy_meV": [68, 59, 0, -117, -276], "mean_distance_from_Ta_to_its_8_nearest_Al_Å": [2.611, 2.611, 2.614, 2.623, 2.635]}}, "uniaxial_stress_along_[1 0 0]": {"strain_%": [-1.0, 0.0, 1.0], "stress_GPa": [-1.16, 0.0, 1.02], "volume_change_per_unit_strain": 0.21, "defect": {"change_in_formation_energy_meV": [17, 0, -38], "mean_distance_from_Ta_to_its_8_nearest_Al_Å": [2.614, 2.614, 2.617]}}}, "run_times": ["PBEsol relaxation, in the DFT code (128 atoms): 52 s on 32 vCPUs (AMD EPYC).", "PBEsol relaxation and search for lower states of the perfect supercell, in the DFT code (128 atoms): 56 s on 32 vCPUs (AMD EPYC).", "PBEsol relaxation and search for lower states, in the DFT code (128 atoms): 194 s on 32 vCPUs (AMD EPYC).", "PBEsol relaxations and searches for lower states under strain of the perfect supercell, in the DFT code, 3 runs (128 atoms): 116 to 393 s each on 32 vCPUs (AMD EPYC).", "PBEsol relaxations and searches for lower states under strain, in the DFT code, 3 runs (128 atoms): 278 to 986 s each on 32 vCPUs (AMD EPYC).", "r²SCAN relaxation and search for lower states of the perfect supercell, in the DFT code (128 atoms): 123 s on 32 vCPUs (AMD EPYC).", "r²SCAN relaxation and search for lower states, in the DFT code (128 atoms): 379 s on 32 vCPUs (AMD EPYC).", "RPBE relaxation and search for lower states of the perfect supercell, in the DFT code (128 atoms): 76 s on 32 vCPUs (AMD EPYC).", "RPBE relaxation and search for lower states, in the DFT code (128 atoms): 142 s on 32 vCPUs (AMD EPYC)."]}